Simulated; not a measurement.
{"formula": "C22H18Br2N2O8", "space_group": "C2/m", "property": "effective masses", "method": {"name": "r²SCAN+rVV10 without spin–orbit coupling or phonons, as the bare bands' conductivity masses, averaged over each edge's carriers at 300 K", "program": "The DFT code and BoltzTraP2 26.3.1"}, "notes": ["A carrier's mass is the harmonic mean over directions.", "The distance to the next band is the least at one k-point, among the states within 0.1 eV of the edge.", "A density-of-states mass gives the effective density of states at 300 K, and can lie under the conductivity mass where a band isn't parabolic.", "Values are capped at 50 mₑ. A heavier mass is only rough, and the interpolation's noise can make it far too light.", "Coordinates of k are in the reciprocal axes of the conventional cell.", "The remaining notes are on the crystal's structure and ground state.", "In a crystal of molecules, the gap in r²SCAN+rVV10 was typically 35 to 45% narrower than by G₀W₀ in our tests."], "values": {"electron_mass_mₑ": 4.6, "electron_masses_by_direction_mₑ": {"along c": 1.6, "along b": "over 50", "along a": "over 50"}, "electron_density_of_states_mass_mₑ": 5.9, "effective_density_of_conduction_states_at_300_K_per_cm3": 3.6e+20, "conduction_bottom_at": "zone-boundary point k = (0.5, 0.5, 0)", "distance_to_the_next_conduction_band_eV": 0.69, "hole_mass_mₑ": 20, "hole_masses_by_direction_mₑ": {"along c": 8.5, "along b": 35, "along a": "over 50"}, "hole_density_of_states_mass_mₑ": 12, "effective_density_of_valence_states_at_300_K_per_cm3": 1.1e+21, "valence_top_at": "zone-boundary point k = (0.5, 0.5, 0)", "distance_to_the_next_valence_band_eV": 0.0}, "structure": {"cell": {"a": 29.903, "b": 9.319, "c": 3.782, "beta": 91.31}, "sites": [["C", "4g", 0, 0.1453, 0], ["C", "4i", 0.2718, 0, 0.7893], ["C", "4i", 0.3567, 0, 0.0785], ["C", "8j", 0.036, 0.0758, 0.1655], ["C", "8j", 0.0702, 0.1768, 0.3318], ["C", "8j", 0.1641, 0.3701, 0.9952], ["C", "8j", 0.2071, 0.37, 0.1428], ["H", "4g", 0, 0.2611, 0], ["H", "4i", 0.104, 0, 0.5138], ["H", "4i", 0.4249, 0, 0.0357], ["H", "8j", 0.0912, 0.4105, 0.6087], ["H", "8j", 0.1475, 0.2696, 0.9338], ["H", "8j", 0.2235, 0.2692, 0.204], ["O", "8j", 0.0643, 0.308, 0.2952], ["O", "8j", 0.1037, 0.1271, 0.5097], ["N", "4i", 0.4018, 0, 0.231], ["Br", "4i", 0.212, 0, 0.6088]], "relaxed_in": "r²SCAN+rVV10", "starting_structure": "a measured one from the Crystallography Open Database"}, "ground_state": {"method": "r²SCAN+rVV10", "program": "dft", "energy_above_hull_meV_per_atom": 214, "magnetic_order": "none"}, "notes_on_the_results": {"notes": ["Electrons, whose edge lies at the zone-boundary point k = (0.5, 0.5, 0): 1.56 mₑ along c, 340 along b and over 100000 along a, with a harmonic mean of 4.65. Their density-of-states mass, with all bands and valleys, is 5.85 mₑ. At the edge's own wavevector, the next band lies 0.69 eV higher. Among the states within 0.1 eV of the edge, that vertical distance is no smaller.", "Holes, whose edge lies at the zone-boundary point k = (0.5, 0.5, 0): 8.52 mₑ along c, 34.7 along b and 300 along a, with a harmonic mean of 20.1. Their density-of-states mass, with all bands and valleys, is 12.2 mₑ. At the edge's own wavevector, the next band lies 0.01 eV lower. Among the states within 0.1 eV of the edge, that vertical distance falls to zero."], "on_the_method": {"known_error": "We have no test on crystals of molecules or on bands as narrow as its electrons' and holes', whose masses depend strongly on the functional, and whose real carriers often hop as small polarons."}}, "run_times": {"this_property": ["r²SCAN+rVV10 single point with band energies, 6 runs (52 atoms, 18 k-points): from 5 s (bands at 1 k-point) to 42 s (bands at 320 k-points) on 16 vCPUs (AMD EPYC), summing to 2.2 min.", "BoltzTraP2, band interpolation and Boltzmann transport (52 atoms, 5 bands, 292 irreducible k-points): 3 s on 4 vCPUs (Intel Xeon).", "Together these used 36 vCPU-minutes."]}}